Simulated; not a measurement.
{"formula": "CaMnInCl5", "space_group": "C2/c", "property": "altermagnetism and spin splitting", "method": {"name": "r²SCAN+U+rVV10 (U = 1.7 eV on Mn)", "program": "dft", "known_error": "Its classing of a given order agreed with a second analysis for all 137 antiferromagnets in our tests, so it is as sure as the calculated order and structure."}, "notes": ["These values belong to the calculated collinear order, which may well not be the real one, and another order would have others.", "The remaining notes are on the crystal's structure and ground state.", "In our tests on five chlorides and bromides, the gap in r²SCAN with a U was up to 1.5 eV too narrow.", "r²SCAN+U+rVV10 can choose the wrong magnetic order, or give one to a crystal that really has none."], "caution": "The crystal's structure or ground state is in some doubt; see the notes after the results.", "structure": {"cell": {"a": 8.765, "b": 11.9, "c": 9.586, "beta": 111.79}, "sites": [["Ca", "4a", 0, 0, 0], ["Mn", "4e", 0, 0.3207, 0.25], ["In", "4e", 0, 0.6603, 0.25], ["Cl", "4e", 0, 0.906, 0.25], ["Cl", "8f", 0.1252, 0.2063, 0.1193], ["Cl", "8f", 0.1853, 0.428, 0.4507]], "relaxed_in": "r²SCAN+U+rVV10 (U = 1.7 eV on Mn)", "starting_structure": "a calculated one from the Alexandria database"}, "values": {"is_altermagnet": false, "largest_spin_moment_within_a_sphere_μB": 4.35}, "ground_state": {"method": "r²SCAN+U+rVV10", "program": "dft", "energy_above_hull_meV_per_atom": 63, "magnetic_order": "antiferromagnetic", "kind_of_order_is_decided_in_this_method": false}, "notes_on_the_results": {"notes": ["In the calculated order, spins are opposed in all of the Mn–Mn pairs at 5.42 Å and in all at 6.42 Å. The real crystal's pattern can be another.", "It isn't an altermagnet, since an inversion takes one spin's atoms to the other's, which makes the two spins' bands the same at every k-point. None of the orders that were searched is one.", "The remaining notes are on the crystal's structure and ground state.", "The magnetic order is undecided, since the lowest states are too close to rank with confidence.", "The gap depends on the order: in r²SCAN+U+rVV10 and on the same k-points, another state, with a net moment of 5.0 μB per formula unit, has a gap that is 0.06 eV narrower."]}}